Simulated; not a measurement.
{"material": "amorphous Co₅₇Fe₂₈B₈Zr₇", "nominal_atomic_percent": {"B": 8.0, "Co": 57.0, "Fe": 28.0, "Zr": 7.0}, "how_its_cells_were_made": "The learned potential PET-OMat-S 1.0 cooled 4 melts of about 100 atoms (starting temperature 2600 to 2900 K) at 71 to 80 K/ps, with its pressure corrected to DFT's, to 45% of their starting temperature, and then to 300 K in a few ps. VASP, in r²SCAN at one k-point, with collinear spin from a ferromagnetic start, then relaxed each glass's atoms and volume at 0 K. So fast a quench leaves more disorder than a real glass has, and the composition may really crystallise or unmix.", "cell": "Number 3 of 4. One cell's values scatter about the glass's.", "atoms_in_the_cell": {"B": 8, "Co": 56, "Fe": 28, "Zr": 7}, "structure": {"method": "A learned potential's quench, relaxed in r²SCAN by VASP.", "cubic_cell_side_angstrom": 10.465, "positions_angstrom": {"B": [[3.58, 5.41, 7.03], [6.83, 4.99, 3.59], [7.2, 6.59, 6.75], [3.34, 2.79, 9.44], [6.89, 8.17, 7.81], [6.89, 0.96, 0.04], [7.47, 10.14, 1.0], [3.87, 0.77, 3.88]], "Co": [[2.07, 2.34, 0.56], [4.07, 3.66, 5.85], [6.07, 3.96, 1.86], [5.28, 7.58, 3.97], [3.6, 0.46, 9.81], [0.37, 4.14, 7.87], [6.56, 7.76, 10.42], [3.4, 6.55, 5.27], [7.01, 5.07, 10.18], [2.96, 9.09, 1.16], [5.0, 5.75, 0.33], [0.56, 8.85, 2.9], [0.16, 5.37, 1.14], [6.62, 10.15, 6.85], [7.36, 6.82, 4.5], [7.56, 1.6, 5.22], [7.85, 2.66, 0.87], [9.16, 10.38, 6.0], [7.95, 4.46, 5.31], [4.79, 7.65, 1.69], [1.26, 6.24, 3.18], [6.76, 6.36, 2.03], [9.06, 8.99, 1.46], [9.66, 6.17, 4.85], [0.53, 0.25, 4.71], [10.21, 2.91, 1.28], [0.27, 6.41, 9.29], [3.18, 5.8, 9.11], [4.63, 9.63, 2.95], [2.58, 3.75, 7.74], [3.73, 10.25, 7.32], [10.33, 0.04, 8.43], [3.51, 1.01, 1.73], [2.24, 10.26, 3.35], [10.14, 2.32, 9.31], [1.86, 4.14, 2.18], [8.42, 4.77, 1.74], [4.09, 7.83, 10.0], [9.37, 6.86, 2.71], [1.59, 6.15, 7.32], [0.7, 7.66, 1.01], [10.13, 4.39, 3.36], [9.8, 8.69, 9.81], [9.78, 2.49, 4.82], [3.71, 3.99, 0.7], [8.92, 0.71, 10.46], [1.49, 10.06, 6.79], [8.19, 6.96, 8.67], [9.0, 8.72, 4.14], [0.44, 1.88, 6.74], [7.32, 2.82, 9.12], [5.88, 3.35, 4.4], [4.17, 2.0, 7.71], [8.22, 8.23, 6.28], [7.28, 4.82, 7.78], [5.86, 0.87, 8.71]], "Fe": [[8.04, 3.17, 3.32], [4.94, 4.15, 8.54], [9.23, 4.48, 9.67], [10.1, 8.3, 7.57], [5.63, 5.4, 5.88], [5.08, 1.23, 5.44], [5.23, 9.09, 8.58], [7.0, 8.69, 2.44], [6.35, 2.81, 6.84], [7.7, 9.52, 9.2], [1.47, 4.29, 9.93], [3.75, 9.4, 5.16], [1.85, 1.47, 8.56], [3.54, 7.67, 7.26], [9.48, 5.82, 7.1], [1.21, 2.11, 3.18], [2.6, 1.56, 5.68], [5.62, 8.0, 6.2], [2.88, 7.87, 3.18], [5.28, 2.39, 0.04], [5.59, 6.53, 8.39], [3.62, 2.74, 3.53], [8.9, 3.24, 7.07], [8.29, 1.08, 7.9], [8.75, 6.77, 0.43], [2.59, 6.33, 0.9], [6.76, 9.69, 4.6], [5.39, 9.9, 0.54]], "Zr": [[6.05, 1.32, 2.56], [4.22, 5.32, 3.14], [1.08, 7.94, 5.35], [9.04, 0.64, 2.97], [1.57, 4.4, 5.26], [1.92, 8.61, 9.05], [0.87, 0.13, 0.77]]}}, "density": {"method": "The volume that VASP's r²SCAN gave after the learned potential's quench.", "known_error": "Against 31 measured amorphous metals it was 3% high on average, and its root-mean-square error in a change was 9%.", "g_per_cm3": 8.1}}